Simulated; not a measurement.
{"formula": "Ca2PdO4", "space_group": "Pbam", "property": "point defect", "of": {"defect": "interstitial Ca"}, "method": {"name": "HSE06 supercell at one k-point, with the atoms held where r²SCAN left them after a search in PBEsol, and corrected for its size", "program": "VASP 6.6.1, with our DFT code for the band gap and the permittivities, and pydefect 0.10.1 for the correction"}, "notes": ["Charges from +2 to −2 were calculated, in a supercell of 84 atoms whose images lie 11.0 Å apart. There, at one mean-value k-point, away from Γ, VASP relaxed ten defect structures with PBEsol, and then, with r²SCAN, the best at each charge that the defect held. A relaxation stops, often at its first step in the second functional, once it is predicted to gain under 4 meV more in the first or 8 meV in the second, and that gain is counted. One that runs out of steps may have up to 50 meV left. The size correction (after Kumagai and Oba) uses a static permittivity of 11.3 to 13.7 by axis.", "A charge more negative than 0 would be unusual for this defect, and isn't counted.", "Only its likeliest places were calculated, so a lower one may have been missed. Only the nearest neighbours are listed, so longer bonds may be left out.", "In such a compound of Pd, HSE06's gap may be too wide as well as too narrow, and the levels' depths err with it."], "caution": "Some of these results are doubtful; see the notes after them.", "values": {"host_band_gap_eV": 2.44, "stable_charges": [2, 0], "further_charges_may_be_stable": true, "transition_levels": [{"charges": "+2/0", "above_valence_band_eV": 0.93, "below_conduction_band_eV": 1.51}]}, "structure": {"cell": {"a": 5.756, "b": 9.422, "c": 3.204}, "sites": [["Ca", "4g", 0.0825, 0.3151, 0], ["Pd", "2b", 0, 0, 0.5], ["O", "4g", 0.213, 0.0488, 0], ["O", "4h", 0.1334, 0.8029, 0.5]], "relaxed_in": "r²SCAN", "starting_structure": "a calculated one from the Open Quantum Materials Database"}, "ground_state": {"method": "r²SCAN", "program": "our DFT code", "energy_above_hull_meV_per_atom": 0, "magnetic_order": "none"}, "notes_on_the_results": {"notes": ["VASP then ran HSE06 on four of the defect's structures and on the perfect cell, with the atoms held. Those are the states that were stable in r²SCAN or might become so, and the hybrid hasn't tested any other charge. The valence-band top is the perfect cell's highest level, moved by r²SCAN's step from its k-point to the true top, and the gap of 2.4 eV is HSE06's by our DFT code.", "The study in r²SCAN has these doubts. At a charge of −1, but for the move of the conduction-band bottom to HSE06's, electrons are bound hardly more deeply than in the perfect crystal, if at all, and may lie on the host. So that charge isn't counted. Whether a charge more negative than 0 is stable isn't known, since that turns on an energy that this method can't give. The hybrid ran only on its structures, so a level beside a charge of −1 isn't settled here either.", "As the Fermi level rises through the gap, the defect's charge seems to go from +2 to 0, then −1. (+2/0) lies 0.93 eV above the valence-band top and 1.51 eV below the conduction-band bottom. It takes more than one electron at once (negative U), and there the charge +1 lies 0.43 eV higher. (0/−1) isn't settled, and came out 1.38 eV above the valence-band top and 1.06 eV below the conduction-band bottom.", "Counting from the valence-band top, the study from r²SCAN's energies, in the same gap, has (+2/0) at 0.98 eV; (0/−1) at 1.62 eV. Not all of that study's levels are settled.", "At a charge of +2, it has 6 O at 2.29 to 2.76 Å and 4 Ca at 2.78 Å. At a charge of 0, it has 5 O at 2.19 to 2.46 Å and 1 Pd at 2.59 Å, and one Pd atom has moved 1.4 Å away from it. At a charge of −1, with one unpaired electron and 61% of the atoms' spin on one Pd, it has 5 O at 2.20 to 2.35 Å and 1 Pd at 2.59 Å, and one Pd atom has moved 1.5 Å away from it.", "At a charge of −1 the defect has more electrons than its kind usually holds. The extra electrons may be trapped on the host's atoms beside it, and no run shows whether they would be lower if trapped far away.", "The remaining notes are on the crystal's structure and ground state.", "In our tests on compounds of Rh, Ir, Pd, Pt or Au with oxygen or a halogen, so narrow a gap in r²SCAN was typically 45 to 65% narrower than HSE06's, which may itself be too wide."], "on_the_method": {"known_error": "This sort of defect wasn't checked systematically, but donors' levels deeper than 0.1 eV were 0.3 eV from measured ones on average, and anion vacancies' 0.5 eV."}}, "run_times": {"this_property": ["Our DFT code, r²SCAN single point (14 atoms, 60 k-points): 8 s on 4 vCPUs (AMD EPYC).", "Our DFT code, HSE06 single point with band energies (14 atoms, 135 k-points, bands at 3 k-points): 88 s on 16 vCPUs (AMD EPYC).", "Our DFT code, r²SCAN single point with band energies (14 atoms, 135 k-points, bands at 4 k-points): 10 s on 4 vCPUs (AMD EPYC).", "Our DFT code, r²SCAN DFPT Γ-point phonons, permittivity and Born charges with their ground state (14 atoms, 120 k-points, further k-points of its own for the field's response): 54 s on 16 vCPUs (AMD EPYC).", "pydefect, finite-size charge corrections, 19 runs: 2 to 3 s each on 4 vCPUs, summing to 41 s.", "Its runs, timed or not, include those on the perfect crystal, and the semilocal search for the defect's structures."]}}